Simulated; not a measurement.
{"formula": "Ni2ScTaO6", "space_group": "R3", "property": "band gap", "method": {"name": "HSE06, without phonons or spin–orbit coupling, but for the values that name the coupling", "program": "dft", "known_error": "In our tests on 44 magnetic insulators of 3d metals, HSE06 missed the measured gap, mostly an edge of absorption, by 0.7 eV on average, and was usually too wide."}, "notes": ["The least direct gap is taken within one spin.", "HSE06's band edges were sought on its k-mesh, at points where the ground state's bands lie at or near their edges, and where its own levels pointed to a narrower gap. So a place that symmetry doesn't fix is usually taken from those bands, and is only rough.", "Excitations within a partly filled d shell can absorb light far below this gap.", "That is with the moments along c, and is only an estimate, since a magnet's band edges may be other states in the two methods.", "Coordinates of k are in the reciprocal axes of the conventional cell.", "The remaining notes are on the crystal's structure and ground state.", "r²SCAN+U can choose the wrong magnetic order, or give one to a crystal that really has none."], "values": {"band_gap_eV": 4.69, "gap_type": "between opposite spins", "valence_top_at": "near k = (0.49, −0.19, 0.43)", "conduction_bottom_at": "near k = (0.54, −0.36, 1.16)", "least_direct_gap_eV": 4.93, "least_direct_gap_at": "near k = (0.25, 0.38, 0.57)", "band_gap_with_spin_orbit_eV": 4.66, "sizes_of_the_largest_moments_within_atomic_spheres_μB": {"Ni": 1.7}}, "structure": {"cell": {"a": 5.157, "c": 14.142}, "sites": [["Ni", "3a", 0, 0, 0], ["Ni", "3a", 0, 0, 0.4987], ["Sc", "3a", 0, 0, 0.7046], ["Ta", "3a", 0, 0, 0.2012], ["O", "9b", 0.0266, 0.3435, 0.2649], ["O", "9b", 0.0371, 0.6679, 0.769]], "relaxed_in": "r²SCAN+U (U = 2.4 eV on Ni)", "starting_structure": "a calculated one from the Alexandria database"}, "ground_state": {"method": "r²SCAN+U", "program": "dft", "energy_above_hull_meV_per_atom": 39, "band_gap_eV": 3.61, "band_gap_with_spin_orbit_eV": 3.58, "magnetic_order": "ferrimagnetic"}, "notes_on_the_results": {"notes": ["The valence top is in the spin of the positive moments, and the conduction bottom in the other.", "The gap with spin–orbit coupling is HSE06's, less the 0.03 eV that the coupling takes from the gap in r²SCAN+U on this structure.", "The remaining notes are on the crystal's structure and ground state.", "Its opposed Ni moments are equal, as in an antiferromagnet, and it counts as ferrimagnetic only because no symmetry relates their sites."]}, "run_times": {"this_property": ["HSE06 single point with band energies (10 atoms, 4×4×4 k-mesh, bands at 3 k-points, spin-polarised): 32 s on 16 vCPUs (AMD EPYC)."]}}